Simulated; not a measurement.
{"formula": "C6H8AgIN2", "space_group": "P-1", "property": "spin–orbit splittings at the band edges", "method": {"name": "r²SCAN with spin–orbit coupling", "program": "dft", "known_error": "In our tests on 11 semiconductors with no atom heavier than tellurium, r²SCAN's split-off energies were typically 5% under the measured ones (in Carrier and Wei, arXiv:cond-mat/0403409), while its gaps are usually too narrow, and its spin splittings have had only one test against measurement (Sakano et al., arXiv:1205.3005)."}, "notes": ["The bands, and so the gap, were made self-consistent with spin–orbit coupling, with no atom moved.", "The crystal has an inversion, which with time reversal keeps every level twofold, so no band's spins are split.", "Coordinates of k are in the reciprocal axes of the conventional cell.", "The remaining notes are on the crystal's structure and ground state.", "r²SCAN+rVV10 puts Cu's and Ag's filled d levels too high, so such a compound's gap is typically 0.6 to 1.1 eV too narrow, and can close."], "caution": "The crystal's structure or ground state is in some doubt; see the notes after the results.", "values": {"r²SCAN_gap_without_the_coupling_eV": 2.63, "r²SCAN_gap_with_the_coupling_eV": 2.53, "valence_top_at": "Γ", "conduction_bottom_at": "near k = (0.01, 0.24, 0.03)", "valence_spin_splitting_meV": 0, "valence_spin_splitting_coefficient_α_eV_Å": 0, "conduction_spin_splitting_meV": 0, "conduction_spin_splitting_coefficient_α_eV_Å": 0}, "structure": {"cell": {"a": 4.496, "b": 9.459, "c": 10.604, "alpha": 111.92, "beta": 94.2, "gamma": 96.03}, "sites": [["Ag", "2i", 0.2349, 0.028, 0.4236], ["C", "2i", 0.1583, 0.2194, 0.1358], ["C", "2i", 0.3073, 0.3448, 0.2474], ["C", "2i", 0.3807, 0.6007, 0.9064], ["C", "2i", 0.4596, 0.7807, 0.1565], ["C", "2i", 0.4576, 0.563, 0.7745], ["C", "2i", 0.4592, 0.2709, -0.0126], ["N", "2i", 0.2308, 0.1821, 0.0085], ["N", "2i", 0.3325, 0.9263, 0.197], ["H", "2i", -0.0299, 0.1456, 0.1483], ["H", "2i", 0.1427, 0.9114, 0.1309], ["H", "2i", 0.1961, 0.5323, 0.9272], ["H", "2i", 0.238, 0.3694, 0.3482], ["H", "2i", 0.2956, 0.6935, 0.1671], ["H", "2i", 0.335, 0.4639, 0.6901], ["H", "2i", 0.3401, 0.2026, 0.7712], ["H", "2i", 0.4835, 1.0082, 0.187], ["I", "2i", 0.1854, 0.7631, 0.496]], "relaxed_in": "r²SCAN+rVV10", "starting_structure": "a measured one from the Crystallography Open Database"}, "ground_state": {"method": "r²SCAN+rVV10", "program": "dft", "energy_above_hull_meV_per_atom": 175, "magnetic_order": "none"}, "notes_on_the_results": {"notes": ["Without the coupling, neither edge is a threefold level that lies clear of the other bands, so no split-off energy is given.", "The remaining notes are on the crystal's structure and ground state.", "The crystal's relaxation moved far from the starting structure.", "Its volume ends 7% smaller and its cell's b ends 8% shorter than in the measured structure from which it began. The calculation leaves out thermal and zero-point expansion."]}, "run_times": {"this_property": ["r²SCAN single point, 2 runs (36 atoms): 10 s (24 k-points) and 22 s (112 k-points) on 16 vCPUs (AMD EPYC).", "r²SCAN single point with band energies, 3 runs (36 atoms, 24 k-points): from 10 s (bands at 15 k-points) to 18 s (bands at 68 k-points) on 16 vCPUs (AMD EPYC), summing to 40 s.", "r²SCAN+SOC single point with band energies (36 atoms, 24 k-points, with a search for the band edges over many further k-points): 27 s on 16 vCPUs (AMD EPYC).", "Together these used 26 vCPU-minutes."]}}